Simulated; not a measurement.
{"formula": "EuCuOSe", "space_group": "P4/nmm", "property": "magnetic moments under pressure", "method": {"name": "r²SCAN, from cells of slightly less and more volume with the shape and atoms relaxed, at 0 K", "program": "dft", "known_error": "In our tests of r²SCAN on three strongly magnetic metals, the net moment's fall with pressure was within 12% of the measured one in two of them, but three times too small in YFe₂, and in 29 crystals whose d ln m/d ln V was 1 or more, another meta-GGA found no magnetic order in half, and typically differed by a factor of two in the rest."}, "notes": ["The remaining notes are on the crystal's structure and ground state.", "r²SCAN can make the volume of a compound of divalent Eu 5% too small. It also binds trivalent Eu too weakly, by about 0.6 eV for each Eu atom beyond its usual error, in our test against measurement.", "r²SCAN can choose the wrong magnetic order in a metal."], "caution": "The crystal's structure or ground state is in some doubt; see the notes after the results.", "structure": {"origin_choice": 2, "cell": {"a": 3.964, "c": 8.943}, "sites": [["Eu", "2c", 0.25, 0.25, 0.3719], ["Cu", "2a", 0.75, 0.25, 0], ["O", "2b", 0.75, 0.25, 0.5], ["Se", "2c", 0.25, 0.25, 0.8338]], "relaxed_in": "r²SCAN", "starting_structure": "a calculated one from the Materials Project"}, "values": {"log_moment_slope_with_log_volume": 0.02, "hydrostatic_bulk_modulus_GPa": 57.0}, "ground_state": {"method": "r²SCAN", "program": "dft", "energy_above_hull_meV_per_atom": 0, "magnetic_order": "ferromagnetic", "kind_of_order_is_decided_in_this_method": false}, "notes_on_the_results": {"notes": ["With 2% less and more volume (steps of 0.02 in ln V), and the shape and atoms relaxed, in the same magnetic order, the pressure changes by +1.21 and −1.07 GPa, which is a bulk modulus of 57.0 GPa. Each 1% of volume changes a by 0.22% and c by 0.57%.", "The integral of the spin density's size, which is 1.65 μB per atom, changes by −0.05% when squeezed and by +0.02% when stretched, so d ln m/d ln V is 0.02. The net moment changes by −0.020 and +0.023 μB per formula unit.", "The remaining notes are on the crystal's structure and ground state.", "Its Eu has a moment of about 6 μB, which marks it as trivalent, or nearly so. The real trivalent ion has no moment in its ground state, since its orbital moment, which is left out here, cancels its spin. r²SCAN also puts its one empty majority-spin 4f level at or just above the Fermi level, which closes any real gap or makes it far too narrow.", "The magnetic order is undecided, since the lowest states are too close to rank with confidence.", "r²SCAN puts europium's filled 4f states too high, which often closes a gap, and then makes its magnetic order unreliable. In that functional the crystal's electrons nearly fill whole bands, so the real one may well be a semiconductor."]}, "run_times": {"this_property": ["r²SCAN relaxation in a fixed cell, 5 runs (8 atoms, 648 k-points, spin-polarised): from 18 s (2 steps) to 31 s (3 steps) on 16 vCPUs (AMD EPYC), summing to 2.0 min."]}}